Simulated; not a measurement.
{"material": "amorphous GaYO₃ on Si", "family": "amorphous insulators on silicon, germanium and other cubic channels", "design": {"channel": "Si", "host": "Ga", "guest": "Y", "share": 0.5, "nitrogen": 0}, "what": "one periodic stack of amorphous GaYO₃ and Si(001), with two interfaces", "formula": "Ga24Y24O88Si88", "method": "A stack is periodic, with two abrupt interfaces on Si(001), and has no native oxide, interlayer, hydrogen or fixed charge. The insulator has just enough extra anions to take the electrons of the faces' cut bonds. The insulator was melted and quenched between the faces by the learned potential PET-MAD, with every mass set to 25 u, under restraints that keep the channel whole, its back bonds free of anions, the anions apart and the film unpolarised. Then r²SCAN relaxed it for up to about eight steps at one k-point, with the channel's inner planes held, and lined up the two sides by the potentials at their atoms. The insulator's edges are medians over 6 cells of the glass alone, which PET-MAD quenched and r²SCAN relaxed. They are from PBE0 with 1/ε∞ of exact exchange, in one snapshot of PET-MAD's zero-point and 300 K vibrations. The channel's edges are HSE06's at r²SCAN's lattice, with the valence edge raised as spin–orbit coupling raises r²SCAN's. The code is our DFT code, but for the channel's lattice and spin–orbit shift and the glass's ε∞, which are VASP's.", "check_against_measurements": {"summary": "This method failed its check, against internal photoemission from one group on 12 channels and photoemission from seven groups on silicon. Between channels, a change in the insulator's conduction edge over the channel's valence edge was 0.68 eV off (root mean square), where 0.5 was allowed and predicting no change gives 0.70. A change of insulator was 0.69 eV off for electrons, against 0.64, and 0.87 for holes, against 0.92. Without silica, both were about twice as far off as predicting no change. Against internal photoemission, the conduction edges of insulators other than silica lay 0.5 eV too low on silicon, on average, and 0.5 eV too high on germanium. Barriers for holes were 0.7 eV too high on average, and Al₂O₃'s and HfO₂'s on silicon 0.9 to 2.3 eV too high. Nine of the alloy channels weren't compared, SiGe among them. The channel's gap, which the barrier for electrons subtracts, is unchecked, as are the density, the permittivity and the bonds.", "properties": {}}, "caveats": ["The potential feels no long-range field, and it sets where the ions near the interface end up, and so the interface's dipole. Melting eight pairs again in r²SCAN moved their mean barriers by up to 0.7 eV, and the standard errors leave that out.", "A stack has a gap if r²SCAN gives it over 0.3 eV at its one k-point. The others are averaged in, and the mean is unsound if they are the majority.", "By our own rule, a cell is partly crystallised if its cations' strongest Bragg peak is over half a perfect crystal's. Glassy ones have 0.15 to 0.4 of it, and some lie between.", "The hybrid's gaps of these glasses can miss those of real films by about 2 eV either way. Silica's is 9.9 eV against a measured 8.9 (Afanas'ev and Stesmans, 2000)."], "against_photoemission": "This very pair wasn't compared. In the check's Y₂O₃ on Si, the insulator's conduction edge over the channel's valence edge is 0.13 eV below the median of 2 series of measurements (whose values span 0.4 eV), and the barrier for holes is 0.14 eV below the median of 2 series of measurements (whose values span 0.8 eV). This design may miss by another amount.", "this_stack": {"electron_barrier_ev": 1.715, "hole_barrier_ev": 2.591, "r2scan_gap_at_one_k_point_ev": 0.419}, "mean_of_all_stacks": {"electron_barrier_ev": 1.04, "hole_barrier_ev": 3.266, "percent_with_a_gap": 90.0}, "partly_crystallised": false, "strongest_bragg_peak_of_the_cations": 0.289, "mean_atom_of_the_channel_faces": {"bonds_to_insulator_anions": 2.0, "bonds_to_insulator_cations": 0.0, "bonds_along_the_face": 0.0, "share_with_under_four_bonds": 0.0}, "largest_force_left_ev_angstrom": 0.066, "quench_ps": 13.8, "structure_from_learned_potential": {"lattice_angstrom": [[10.88, 0.0, 0.0], [0.0, 10.88, 0.0], [0.0, 0.0, 31.681]], "sites_fractional": [["Si", 0.0203, 0.0264, 0.4323], ["Si", 0.226, 0.2389, 0.4298], ["Si", 0.0137, 0.5194, 0.4277], ["Si", 0.2201, 0.7268, 0.4331], ["Si", 0.5193, 0.0086, 0.4281], ["Si", 0.7266, 0.2171, 0.4339], ["Si", 0.5014, 0.5189, 0.4356], ["Si", 0.7211, 0.7283, 0.4345], ["Si", 0.1206, 0.3762, 0.3849], ["Si", 0.3724, 0.1245, 0.3886], ["Si", 0.1219, 0.8764, 0.3894], ["Si", 0.3683, 0.626, 0.3887], ["Si", 0.6185, 0.3719, 0.3932], ["Si", 0.8752, 0.1261, 0.3873], ["Si", 0.6273, 0.8704, 0.3857], ["Si", 0.8691, 0.6294, 0.3882], ["Si", 0.9965, 0.2503, 0.343], ["Si", 0.2496, 0.9978, 0.3449], ["Si", 0.9965, 0.7527, 0.3449], ["Si", 0.2508, 0.4991, 0.3437], ["Si", 0.4984, 0.2507, 0.3456], ["Si", 0.7527, 0.9981, 0.3439], ["Si", 0.4967, 0.7479, 0.3443], ["Si", 0.7462, 0.4964, 0.3465], ["Si", 0.125, 0.125, 0.3005], ["Si", 0.375, 0.375, 0.3005], ["Si", 0.125, 0.625, 0.3005], ["Si", 0.375, 0.875, 0.3005], ["Si", 0.625, 0.125, 0.3005], ["Si", 0.875, 0.375, 0.3005], ["Si", 0.625, 0.625, 0.3005], ["Si", 0.875, 0.875, 0.3005], ["Si", 0.0, 0.0, 0.2576], ["Si", 0.25, 0.25, 0.2576], ["Si", 0.0, 0.5, 0.2576], ["Si", 0.25, 0.75, 0.2576], ["Si", 0.5, 0.0, 0.2576], ["Si", 0.75, 0.25, 0.2576], ["Si", 0.5, 0.5, 0.2576], ["Si", 0.75, 0.75, 0.2576], ["Si", 0.125, 0.375, 0.2146], ["Si", 0.375, 0.125, 0.2146], ["Si", 0.125, 0.875, 0.2146], ["Si", 0.375, 0.625, 0.2146], ["Si", 0.625, 0.375, 0.2146], ["Si", 0.875, 0.125, 0.2146], ["Si", 0.625, 0.875, 0.2146], ["Si", 0.875, 0.625, 0.2146], ["Si", 0.0, 0.25, 0.1717], ["Si", 0.25, 0.0, 0.1717], ["Si", 0.0, 0.75, 0.1717], ["Si", 0.25, 0.5, 0.1717], ["Si", 0.5, 0.25, 0.1717], ["Si", 0.75, 0.0, 0.1717], ["Si", 0.5, 0.75, 0.1717], ["Si", 0.75, 0.5, 0.1717], ["Si", 0.125, 0.125, 0.1288], ["Si", 0.375, 0.375, 0.1288], ["Si", 0.125, 0.625, 0.1288], ["Si", 0.375, 0.875, 0.1288], ["Si", 0.625, 0.125, 0.1288], ["Si", 0.875, 0.375, 0.1288], ["Si", 0.625, 0.625, 0.1288], ["Si", 0.875, 0.875, 0.1288], ["Si", 0.0071, 0.9941, 0.0844], ["Si", 0.2512, 0.2497, 0.0866], ["Si", 0.0009, 0.498, 0.0849], ["Si", 0.2507, 0.7497, 0.0841], ["Si", 0.5033, 0.9995, 0.0851], ["Si", 0.7525, 0.248, 0.0845], ["Si", 0.5016, 0.4989, 0.0876], ["Si", 0.7535, 0.749, 0.0866], ["Si", 0.1345, 0.3791, 0.0427], ["Si", 0.3762, 0.1252, 0.0436], ["Si", 0.1325, 0.8705, 0.0367], ["Si", 0.3841, 0.6255, 0.0443], ["Si", 0.6236, 0.3765, 0.0439], ["Si", 0.8877, 0.1273, 0.0425], ["Si", 0.6429, 0.8847, 0.0434], ["Si", 0.8679, 0.617, 0.0426], ["Si", 0.0296, 0.2378, 0.0002], ["Si", 0.2393, 0.0294, 0.9964], ["Si", 0.9811, 0.7493, 0.0002], ["Si", 0.2848, 0.4798, 0.0005], ["Si", 0.4856, 0.2665, 0.0018], ["Si", 0.7955, 0.9827, 0.9972], ["Si", 0.5278, 0.7432, 0.0061], ["Si", 0.7151, 0.519, 0.9976], ["O", 0.1932, 0.2533, 0.6758], ["Ga", 0.8052, 0.5727, 0.5894], ["O", 0.7821, 0.2398, 0.4804], ["Ga", 0.0908, 0.1981, 0.6324], ["O", 0.7299, 0.7043, 0.7235], ["O", 0.269, 0.3043, 0.4723], ["O", 0.1191, 0.6186, 0.4424], ["Ga", 0.3538, 0.2799, 0.6599], ["Y", 0.3903, 0.7976, 0.6885], ["Ga", 0.3986, 0.2659, 0.8417], ["O", 0.9817, 0.4932, 0.7073], ["Y", 0.1734, 0.5567, 0.8166], ["O", 0.6206, 0.8561, 0.9038], ["Ga", 0.0635, 0.3367, 0.746], ["O", 0.8028, 0.5726, 0.6469], ["Y", 0.67, 0.0457, 0.8221], ["Ga", 0.0818, 0.4564, 0.5925], ["Y", 0.4499, 0.7368, 0.9061], ["Y", 0.9407, 0.1168, 0.904], ["O", 0.4137, 0.2817, 0.5436], ["O", 0.3027, 0.9026, 0.7419], ["Ga", 0.7142, 0.5871, 0.8515], ["O", 0.7665, 0.216, 0.7974], ["O", 0.172, 0.7162, 0.6942], ["Ga", 0.5106, 0.5228, 0.6656], ["Ga", 0.6523, 0.3477, 0.7923], ["Y", 0.7026, 0.7678, 0.6496], ["O", 0.4386, 0.5314, 0.5683], ["O", 0.0082, 0.669, 0.9572], ["O", 0.2364, 0.5342, 0.957], ["Y", 0.8834, 0.5947, 0.7568], ["O", 0.4608, 0.7835, 0.5447], ["O", 0.0561, 0.9554, 0.7422], ["O", 0.5068, 0.6784, 0.6387], ["Ga", 0.1705, 0.126, 0.8181], ["O", 0.7531, 0.451, 0.9538], ["O", 0.3112, 0.4075, 0.8183], ["O", 0.5987, 0.9798, 0.6199], ["O", 0.2456, 0.7771, 0.9215], ["O", 0.8761, 0.3028, 0.8826], ["O", 0.1774, 0.952, 0.8205], ["Y", 0.6193, 0.6591, 0.5237], ["Y", 0.3779, 0.024, 0.5972], ["Ga", 0.1531, 0.6448, 0.9244], ["O", 0.835, 0.9661, 0.8596], ["O", 0.7467, 0.1522, 0.6673], ["Y", 0.8819, 0.3766, 0.5216], ["Ga", 0.7385, 0.0767, 0.6123], ["O", 0.9463, 0.4569, 0.4664], ["Ga", 0.4489, 0.5133, 0.8446], ["O", 0.6076, 0.1356, 0.8795], ["O", 0.412, 0.2067, 0.7121], ["O", 0.6214, 0.6351, 0.9859], ["O", 0.7782, 0.0326, 0.949], ["O", 0.2844, 0.1591, 0.8583], ["Ga", 0.3664, 0.8775, 0.5061], ["O", 0.0687, 0.9732, 0.9035], ["O", 0.4705, 0.3714, 0.8794], ["O", 0.0464, 0.0526, 0.6601], ["O", 0.7087, 0.4757, 0.55], ["O", 0.9464, 0.2464, 0.719], ["Y", 0.5468, 0.0808, 0.6803], ["Y", 0.9746, 0.9241, 0.8086], ["Ga", 0.1466, 0.8019, 0.7472], ["O", 0.0103, 0.7301, 0.7823], ["Y", 0.2196, 0.0716, 0.7122], ["O", 0.7457, 0.7676, 0.4823], ["O", 0.8783, 0.8555, 0.9838], ["O", 0.2661, 0.7722, 0.4783], ["O", 0.7219, 0.44, 0.7438], ["O", 0.7174, 0.4178, 0.842], ["O", 0.6166, 0.4044, 0.6478], ["O", 0.3067, 0.0175, 0.9508], ["O", 0.4505, 0.5019, 0.4834], ["O", 0.988, 0.4135, 0.7959], ["Ga", 0.6204, 0.5847, 0.7538], ["O", 0.2108, 0.1448, 0.5967], ["O", 0.4782, 0.9299, 0.4678], ["Y", 0.8592, 0.079, 0.5241], ["O", 0.5773, 0.8866, 0.7026], ["O", 0.7945, 0.9572, 0.7666], ["O", 0.09, 0.5512, 0.8818], ["O", 0.5236, 0.4837, 0.7906], ["O", 0.9524, 0.9821, 0.474], ["Ga", 0.977, 0.9157, 0.6284], ["O", 0.1863, 0.212, 0.7668], ["Y", 0.9334, 0.4713, 0.9171], ["O", 0.3899, 0.92, 0.8775], ["Y", 0.6474, 0.3184, 0.9035], ["O", 0.8502, 0.8927, 0.6672], ["O", 0.7223, 0.7178, 0.5798], ["O", 0.3839, 0.3713, 0.9886], ["Y", 0.2033, 0.1959, 0.5293], ["O", 0.568, 0.5944, 0.879], ["O", 0.9971, 0.2125, 0.5323], ["Ga", 0.6684, 0.8464, 0.7513], ["O", 0.5579, 0.8904, 0.7941], ["O", 0.1233, 0.1236, 0.9893], ["O", 0.1921, 0.4074, 0.5515], ["O", 0.0034, 0.1458, 0.8316], ["O", 0.5508, 0.2084, 0.9606], ["O", 0.9517, 0.5272, 0.5649], ["Y", 0.3753, 0.3732, 0.7506], ["O", 0.2499, 0.7007, 0.7785], ["Ga", 0.407, 0.6848, 0.5893], ["Y", 0.8236, 0.3785, 0.6749], ["Y", 0.8902, 0.052, 0.7101], ["O", 0.1397, 0.5684, 0.6327], ["O", 0.3584, 0.9889, 0.6654], ["O", 0.6226, 0.1105, 0.4423], ["Y", 0.3565, 0.8468, 0.8089], ["O", 0.9926, 0.3335, 0.623], ["O", 0.3014, 0.0076, 0.5333], ["O", 0.129, 0.1281, 0.4462], ["O", 0.4674, 0.8245, 0.9696], ["O", 0.346, 0.6497, 0.8504], ["Ga", 0.1417, 0.5402, 0.6914], ["O", 0.4625, 0.1983, 0.6259], ["O", 0.9811, 0.2863, 0.9552], ["Y", 0.8071, 0.8304, 0.9099], ["O", 0.8339, 0.6387, 0.8878], ["O", 0.8798, 0.0001, 0.5892], ["O", 0.2939, 0.7843, 0.6167], ["Ga", 0.8999, 0.2888, 0.8238], ["O", 0.5116, 0.2388, 0.7973], ["O", 0.3612, 0.4433, 0.6747], ["O", 0.7215, 0.6539, 0.799], ["O", 0.1901, 0.4603, 0.7416], ["O", 0.4898, 0.6066, 0.7178], ["Ga", 0.3522, 0.4308, 0.5275], ["Y", 0.573, 0.3319, 0.5809], ["Ga", 0.1316, 0.7466, 0.6321], ["O", 0.6149, 0.6186, 0.4452], ["Y", 0.5184, 0.0189, 0.9264], ["Ga", 0.2314, 0.9392, 0.902], ["O", 0.7223, 0.1932, 0.5699]]}, "structure_after_r2scan": {"lattice_angstrom": [[10.88, 0.0, 0.0], [0.0, 10.88, 0.0], [0.0, 0.0, 31.681]], "sites_fractional": [["Si", 0.0198, 0.0269, 0.4315], ["Si", 0.2273, 0.2383, 0.4291], ["Si", 0.0104, 0.5172, 0.4298], ["Si", 0.2172, 0.7266, 0.4331], ["Si", 0.5186, 0.0066, 0.4281], ["Si", 0.7246, 0.2182, 0.4326], ["Si", 0.5022, 0.5194, 0.4359], ["Si", 0.7192, 0.7295, 0.4334], ["Si", 0.1193, 0.3769, 0.385], ["Si", 0.3723, 0.1232, 0.3878], ["Si", 0.1203, 0.8758, 0.3885], ["Si", 0.3677, 0.6256, 0.3889], ["Si", 0.6178, 0.3737, 0.3923], ["Si", 0.8742, 0.1267, 0.3865], ["Si", 0.626, 0.8693, 0.3844], ["Si", 0.8676, 0.6282, 0.3879], ["Si", 0.9969, 0.2503, 0.3433], ["Si", 0.2489, 0.9971, 0.3449], ["Si", 0.9959, 0.7511, 0.3451], ["Si", 0.25, 0.4991, 0.3442], ["Si", 0.4985, 0.2502, 0.3457], ["Si", 0.7523, 0.998, 0.3439], ["Si", 0.4952, 0.7464, 0.3442], ["Si", 0.7457, 0.4962, 0.3463], ["Si", 0.125, 0.125, 0.3005], ["Si", 0.375, 0.375, 0.3005], ["Si", 0.125, 0.625, 0.3005], ["Si", 0.375, 0.875, 0.3005], ["Si", 0.625, 0.125, 0.3005], ["Si", 0.875, 0.375, 0.3005], ["Si", 0.625, 0.625, 0.3005], ["Si", 0.875, 0.875, 0.3005], ["Si", 0.0, 0.0, 0.2576], ["Si", 0.25, 0.25, 0.2576], ["Si", 0.0, 0.5, 0.2576], ["Si", 0.25, 0.75, 0.2576], ["Si", 0.5, 0.0, 0.2576], ["Si", 0.75, 0.25, 0.2576], ["Si", 0.5, 0.5, 0.2576], ["Si", 0.75, 0.75, 0.2576], ["Si", 0.125, 0.375, 0.2146], ["Si", 0.375, 0.125, 0.2146], ["Si", 0.125, 0.875, 0.2146], ["Si", 0.375, 0.625, 0.2146], ["Si", 0.625, 0.375, 0.2146], ["Si", 0.875, 0.125, 0.2146], ["Si", 0.625, 0.875, 0.2146], ["Si", 0.875, 0.625, 0.2146], ["Si", 0.0, 0.25, 0.1717], ["Si", 0.25, 0.0, 0.1717], ["Si", 0.0, 0.75, 0.1717], ["Si", 0.25, 0.5, 0.1717], ["Si", 0.5, 0.25, 0.1717], ["Si", 0.75, 0.0, 0.1717], ["Si", 0.5, 0.75, 0.1717], ["Si", 0.75, 0.5, 0.1717], ["Si", 0.125, 0.125, 0.1288], ["Si", 0.375, 0.375, 0.1288], ["Si", 0.125, 0.625, 0.1288], ["Si", 0.375, 0.875, 0.1288], ["Si", 0.625, 0.125, 0.1288], ["Si", 0.875, 0.375, 0.1288], ["Si", 0.625, 0.625, 0.1288], ["Si", 0.875, 0.875, 0.1288], ["Si", 0.0043, 0.9967, 0.0838], ["Si", 0.2507, 0.2502, 0.0867], ["Si", 0.001, 0.4983, 0.0852], ["Si", 0.2506, 0.7504, 0.0835], ["Si", 0.5023, 0.0002, 0.0859], ["Si", 0.7515, 0.2487, 0.0842], ["Si", 0.4987, 0.5026, 0.0863], ["Si", 0.7545, 0.7463, 0.0872], ["Si", 0.1312, 0.3776, 0.0429], ["Si", 0.3796, 0.1291, 0.0441], ["Si", 0.1318, 0.8747, 0.0368], ["Si", 0.3808, 0.6289, 0.0407], ["Si", 0.6229, 0.3784, 0.0436], ["Si", 0.8828, 0.1271, 0.0403], ["Si", 0.6378, 0.8794, 0.0458], ["Si", 0.8713, 0.618, 0.0422], ["Si", 0.0294, 0.2363, 0.9989], ["Si", 0.2428, 0.0331, 0.998], ["Si", 0.9793, 0.7566, 0.9999], ["Si", 0.2753, 0.48, 0.9996], ["Si", 0.4818, 0.2739, 0.001], ["Si", 0.7806, 0.9764, 0.9997], ["Si", 0.533, 0.7431, 0.0032], ["Si", 0.72, 0.5186, 0.9981], ["O", 0.1872, 0.2693, 0.673], ["Ga", 0.8148, 0.5881, 0.5868], ["O", 0.7779, 0.2406, 0.4791], ["Ga", 0.0862, 0.2093, 0.63], ["O", 0.7335, 0.7132, 0.7239], ["O", 0.2708, 0.3025, 0.4717], ["O", 0.1163, 0.6183, 0.4418], ["Ga", 0.3489, 0.2998, 0.6621], ["Y", 0.3914, 0.8132, 0.6823], ["Ga", 0.3807, 0.2762, 0.8431], ["O", 0.9631, 0.5064, 0.7072], ["Y", 0.1653, 0.5751, 0.8154], ["O", 0.6195, 0.874, 0.887], ["Ga", 0.0521, 0.3434, 0.7474], ["O", 0.8117, 0.5841, 0.6439], ["Y", 0.6682, 0.0269, 0.8273], ["Ga", 0.0818, 0.4611, 0.5899], ["Y", 0.4504, 0.7517, 0.8993], ["Y", 0.9449, 0.1245, 0.8998], ["O", 0.4192, 0.2726, 0.5446], ["O", 0.2984, 0.9119, 0.7351], ["Ga", 0.7069, 0.5876, 0.8515], ["O", 0.7474, 0.2142, 0.7976], ["O", 0.155, 0.7242, 0.6921], ["Ga", 0.5115, 0.5385, 0.668], ["Ga", 0.6343, 0.3474, 0.7908], ["Y", 0.7101, 0.7653, 0.6509], ["O", 0.4347, 0.5256, 0.5679], ["O", 0.0052, 0.6837, 0.9554], ["O", 0.2106, 0.5264, 0.957], ["Y", 0.8746, 0.5983, 0.7601], ["O", 0.4562, 0.7787, 0.5427], ["O", 0.049, 0.9619, 0.7383], ["O", 0.5117, 0.6846, 0.6347], ["Ga", 0.1586, 0.135, 0.8163], ["O", 0.7575, 0.4517, 0.9539], ["O", 0.2955, 0.4193, 0.8195], ["O", 0.591, 0.0257, 0.6112], ["O", 0.252, 0.7815, 0.9218], ["O", 0.8704, 0.3124, 0.8821], ["O", 0.1702, 0.9635, 0.8139], ["Y", 0.6265, 0.6756, 0.5247], ["Y", 0.39, 0.073, 0.5901], ["Ga", 0.1523, 0.6535, 0.9245], ["O", 0.8449, 0.964, 0.8614], ["O", 0.7459, 0.1682, 0.6656], ["Y", 0.871, 0.3736, 0.5248], ["Ga", 0.7423, 0.1037, 0.61], ["O", 0.9407, 0.4547, 0.4676], ["Ga", 0.4385, 0.5198, 0.8431], ["O", 0.6136, 0.1439, 0.8797], ["O", 0.4, 0.2081, 0.7115], ["O", 0.629, 0.6352, 0.9855], ["O", 0.7357, 0.0131, 0.952], ["O", 0.2641, 0.1716, 0.8586], ["Ga", 0.3637, 0.8797, 0.5065], ["O", 0.0796, 0.9912, 0.9038], ["O", 0.4636, 0.3782, 0.8783], ["O", 0.0433, 0.0639, 0.6578], ["O", 0.708, 0.4938, 0.5493], ["O", 0.9407, 0.2557, 0.7174], ["Y", 0.543, 0.0954, 0.6766], ["Y", 0.9697, 0.9273, 0.8054], ["Ga", 0.1408, 0.8128, 0.7435], ["O", 0.0053, 0.7346, 0.7827], ["Y", 0.2176, 0.0809, 0.7077], ["O", 0.7468, 0.777, 0.4801], ["O", 0.874, 0.8601, 0.9838], ["O", 0.262, 0.7779, 0.4774], ["O", 0.7075, 0.4456, 0.7431], ["O", 0.7091, 0.4196, 0.8389], ["O", 0.62, 0.4256, 0.6479], ["O", 0.3169, 0.0169, 0.9536], ["O", 0.4486, 0.4933, 0.4823], ["O", 0.9717, 0.4191, 0.7954], ["Ga", 0.6115, 0.5933, 0.7546], ["O", 0.2045, 0.1596, 0.5933], ["O", 0.4808, 0.9283, 0.4683], ["Y", 0.8529, 0.0786, 0.5217], ["O", 0.5826, 0.9006, 0.6963], ["O", 0.7909, 0.963, 0.7663], ["O", 0.0852, 0.5686, 0.8803], ["O", 0.5078, 0.4921, 0.7881], ["O", 0.9528, 0.9824, 0.4732], ["Ga", 0.9737, 0.9266, 0.6267], ["O", 0.1791, 0.2215, 0.765], ["Y", 0.9377, 0.4746, 0.9175], ["O", 0.3847, 0.935, 0.8743], ["Y", 0.6425, 0.3277, 0.9029], ["O", 0.846, 0.9049, 0.6648], ["O", 0.7329, 0.7352, 0.5787], ["O", 0.3781, 0.3755, 0.9868], ["Y", 0.1889, 0.1947, 0.5263], ["O", 0.5605, 0.5955, 0.8788], ["O", 0.9906, 0.2105, 0.5285], ["Ga", 0.6642, 0.8577, 0.7469], ["O", 0.5502, 0.8967, 0.7888], ["O", 0.1304, 0.1287, 0.9885], ["O", 0.1914, 0.4064, 0.5491], ["O", 0.991, 0.1547, 0.8293], ["O", 0.546, 0.2188, 0.9589], ["O", 0.9554, 0.5344, 0.5608], ["Y", 0.3554, 0.3697, 0.7526], ["O", 0.243, 0.7156, 0.7759], ["Ga", 0.4035, 0.6816, 0.588], ["Y", 0.8172, 0.3904, 0.6747], ["Y", 0.8852, 0.0615, 0.7089], ["O", 0.1286, 0.5696, 0.6325], ["O", 0.3609, 0.0043, 0.6576], ["O", 0.6216, 0.1102, 0.4396], ["Y", 0.35, 0.8613, 0.8043], ["O", 0.9853, 0.3402, 0.6183], ["O", 0.2999, 0.0147, 0.5305], ["O", 0.129, 0.1283, 0.4441], ["O", 0.4966, 0.8258, 0.9629], ["O", 0.3426, 0.6624, 0.8466], ["Ga", 0.1211, 0.5514, 0.6918], ["O", 0.4618, 0.2333, 0.6275], ["O", 0.9819, 0.2836, 0.9534], ["Y", 0.7955, 0.8301, 0.9098], ["O", 0.8254, 0.6383, 0.8882], ["O", 0.8766, 0.0143, 0.5874], ["O", 0.2879, 0.7702, 0.617], ["Ga", 0.8772, 0.2977, 0.8229], ["O", 0.487, 0.2502, 0.7966], ["O", 0.3686, 0.456, 0.6819], ["O", 0.7107, 0.6591, 0.7997], ["O", 0.1736, 0.4696, 0.7412], ["O", 0.4979, 0.6431, 0.7154], ["Ga", 0.3531, 0.4208, 0.527], ["Y", 0.5735, 0.3543, 0.582], ["Ga", 0.1238, 0.7491, 0.6308], ["O", 0.6134, 0.6215, 0.445], ["Y", 0.529, 0.0269, 0.9274], ["Ga", 0.2379, 0.9484, 0.9044], ["O", 0.7358, 0.2257, 0.5681]]}, "definitions": "The barrier for holes is the channel's valence edge less the insulator's, and that for electrons is the insulator's conduction edge less the channel's. By our own rule, the glass's valence edge passes over one filled level for every 20 anions, which in oxides usually puts it 0.2 to 0.7 eV under the highest, and with nitrogen can put it further. Its conduction edge passes over up to as many empty levels that are spread over fewer than ten atoms.", "run_times": ["r²SCAN and HSE06 on the channel's crystal in our DFT code (8 atoms): 26 s on 16 vCPUs (Intel Xeon).", "melt, quench and vibrations of the glass with PET-MAD, 6 runs (110 atoms): 2,255 to 2,352 s each on 4 vCPUs (AMD EPYC).", "r²SCAN relaxation of the glass in our DFT code, 6 runs (110 atoms): 158 to 882 s each on 16 vCPUs (AMD EPYC, Intel Xeon).", "levels of the glass in our DFT code, once with HSE06 and twice with dielectric-dependent PBE0, 6 runs (110 atoms): 280 to 1,529 s each on 16 vCPUs (AMD EPYC, Intel Xeon).", "melt and quench of the insulator on the channel with PET-MAD, 10 runs (224 atoms): 629 to 1,837 s each on 16 vCPUs (AMD EPYC, Intel Xeon).", "r²SCAN relaxation of the stack in our DFT code, 10 runs (224 atoms): 100 to 300 s each on 16 vCPUs (AMD EPYC, Intel Xeon)."]}